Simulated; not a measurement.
{"formula": "BaGd2Te4", "space_group": "Pnma", "property": "refractive index and optical absorption", "method": {"name": "r²SCAN+rVV10 by independent particles, moved to HSE06's gap, without excitons, local fields, phonons or spin–orbit coupling", "program": "dft", "known_error": "We have no test on magnets, and in our tests on 54 other crystals with direct gaps over 1.2 eV, it missed the refractive index measured below the gap by 3% on average."}, "notes": ["In a magnet one shift for all transitions is crude, and those within an ion's own shell, which colour many such crystals, are missing. If p, d or f levels of Te form a band edge, spin–orbit coupling mixes them, which can brighten a weak or forbidden transition, though not one that parity forbids, and can shrink the spread between polarisations. r²SCAN+rVV10 misplaces the f levels of Gd, so the transitions from or to them are unreliable.", "The onsets share the error of HSE06's gap. In our tests on 150 semiconductors to which it gave 1 to 4 eV, HSE06 missed the measured gap by 0.3 eV on average, and was up to about 1 eV too narrow in ionic ones.", "The remaining notes are on the crystal's structure and ground state.", "Without spin–orbit coupling, a narrow gap in r²SCAN+rVV10 of a compound of Sb, Te, Hg or Tl can be too wide as well as too narrow.", "With spin–orbit coupling a gap in r²SCAN+rVV10 is usually too narrow, so it needn't be nearer the real one than the gap without.", "r²SCAN+rVV10 can choose the wrong magnetic order, or give one to a crystal that really has none."], "caution": "Some of these results are doubtful; see the notes after them.", "structure": {"cell": {"a": 13.74, "b": 4.492, "c": 16.298}, "sites": [["Ba", "4c", 0.2396, 0.25, 0.1683], ["Gd", "4c", 0.0616, 0.25, 0.3908], ["Gd", "4c", 0.081, 0.25, 0.9031], ["Te", "4c", 0.0901, 0.25, 0.5777], ["Te", "4c", 0.2944, 0.25, 0.8355], ["Te", "4c", 0.3708, 0.25, 0.5288], ["Te", "4c", 0.4742, 0.25, 0.2838]], "relaxed_in": "r²SCAN+rVV10", "starting_structure": "a measured one from the Crystallography Open Database"}, "values": {"refractive_index_at_long_wavelengths": 2.78, "electronic_permittivity": 7.71, "refractive_index_at_589_nm": 3.28, "refractive_index_at_589_nm_by_polarisation": {"along a": 3.2, "along b": 3.35, "along c": 3.3}, "birefringence_at_long_wavelengths": 0.068, "birefringence_at_589_nm": 0.142, "abbe_number": null, "onset_of_direct_absorption_at_1_per_μm_eV": 1.92, "onset_above_band_gap_eV": 0.53, "onset_of_direct_absorption_at_10_per_μm_eV": 2.54, "direct_absorption_at_589_nm_per_μm": 1.9, "efficiency_of_an_ideal_solar_cell_0.5_μm_thick_by_direct_absorption_percent": 17.9}, "ground_state": {"method": "r²SCAN+rVV10", "program": "dft", "energy_above_hull_meV_per_atom": 0, "magnetic_order": "antiferromagnetic", "kind_of_order_is_decided_in_this_method": false}, "notes_on_the_results": {"notes": ["Every transition is moved up by 0.28 eV, which makes the least direct gap 1.39 eV, as in HSE06. That is also its band gap.", "The transition across r²SCAN+rVV10's least direct gap, at Γ, is forbidden or nearly so: its Kane energy 2|p|²/m is under 0.01 eV. The first transition at that point whose mean Kane energy is 1 eV or more lies 1.21 eV higher.", "Direct absorption that is under 1 per μm, but can still matter in a thick piece, begins at the least direct gap of 1.39 eV.", "Some polarisation reaches 1 per μm at 1.88 eV, and at 2.01 eV all of them do, a spread of 0.13 eV. By axis, it is first reached at 2.01 eV along a, 1.88 eV along b and 2.00 eV along c.", "Up to 8 eV, the mean ε₂, smoothed by 0.1 eV, has peaks of 10 at 3.3 eV and 9.4 at 5.2 eV.", "Light of 589 nm lies above the direct gap, so the index there is the real part of a complex one, which we haven't tested and which can change fast with the wavelength. The mean index rises by 0.4726 from 656 to 486 nm, for an Abbe number of 4.8, which doesn't count, since the crystal absorbs at or near those wavelengths.", "Sunlight (AM1.5G) offers 33.3 mA/cm² above the band gap of 1.39 eV, of which a film 500 nm thick on a mirror, with no reflection at its front, absorbs 18.1. With only the radiative loss of a perfect absorber with that gap, a film's efficiency would be 17.9%.", "Spin–orbit coupling, which is left out, narrows the band gap by an estimated 0.19 eV, and may move the onsets by as much. The absorption at 589 nm could then be much stronger.", "The remaining notes are on the crystal's structure and ground state.", "The magnetic order is undecided, since the lowest states are too close to rank with confidence.", "The gap depends on the order: in r²SCAN+rVV10 and on the same k-points, another state, with a net moment of 3.5 μB per formula unit, has a gap that is 0.06 eV narrower.", "The ground state's band edges weren't searched for again with spin–orbit coupling, so its gap with that may be too wide."]}, "run_times": {"this_property": ["HSE06 single point with band energies (28 atoms, 6 k-points, bands at 5 k-points, spin-polarised): 3.0 min on 32 vCPUs (AMD EPYC).", "PBEsol+U single point (28 atoms, 4 k-points, spin-polarised): 39 s on 4 vCPUs (AMD EPYC).", "HSE06 single point (28 atoms, 6 k-points, spin-polarised): 76 s on 32 vCPUs (AMD EPYC).", "r²SCAN+rVV10 single point with independent-particle optics (28 atoms, 60 k-points, 30-point k-mesh for the optics, 506 bands, k·p interpolation between the k-points, spin-polarised): 7.8 min on 16 vCPUs (AMD EPYC).", "r²SCAN+rVV10 single point with independent-particle optics (28 atoms, 60 k-points, 1 k-point for the optics, 163 empty bands, spin-polarised): 8.9 min on 16 vCPUs (AMD EPYC).", "Together these used 6.8 vCPU-hours."]}}